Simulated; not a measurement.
{"formula": "Ca2CuAu3", "space_group": "Fmmm", "property": "orbital make-up of the electronic states", "method": {"name": "r²SCAN, with Löwdin's projections of the states", "program": "our DFT code", "known_error": "In our tests on 61 crystals, our DFT code and VASP agreed within 0.05 eV on a centre and 1 point on a share nine times in ten, but another choice of orbitals often changes a share by 10 to 60% of itself, and typically moves a centre by 0.1 eV, or by 0.3 for an early metal's d and 0.7 for a metal's p."}, "notes": ["Our DFT code projects the states on free atoms' orbitals, made orthogonal by Löwdin's method, and our own script averages over energy, so counts and shares are approximate.", "A shell's centre is the mean energy of the middle 80% of its filled states, over all its element's atoms, and its marks are the means around their 10% and 90% points. Its count includes its share of the bonds, so a formally empty shell has one too.", "Energies are from the Fermi level, and states are counted down to −12 eV. A shell may have gaps between its marks, so its centre is a mean and needn't be a level. Weight in a distant band can pull a mark far out, and the centre too.", "Densities of states are of both spins, and are converged to about 5%, except beside narrow peaks and in dips. Those at the Fermi level are averaged over about 0.1 eV, so beside a steep edge they take in its tail.", "The empty d shell of Ca is projected on for the shares, and not for the counts.", "The d shell of Ca is wide enough to take in part of the neighbours' states, so its weight at the Fermi level can be too high.", "These states are calculated without spin–orbit coupling, which would split Au 5d."], "caution": "Some of these results are doubtful; see the notes after them.", "structure": {"cell": {"a": 7.272, "b": 9.126, "c": 15.76}, "sites": [["Ca", "8f", 0.25, 0.25, 0.25], ["Ca", "8g", 0.2484, 0, 0], ["Cu", "8i", 0, 0, 0.3329], ["Au", "8i", 0, 0, 0.1732], ["Au", "16m", 0, 0.2379, 0.413]], "relaxed_in": "r²SCAN", "starting_structure": "a calculated one from the Alexandria database"}, "values": {"filled_shells": {"Cu 3d": {"electrons_per_atom": 9.9, "centre_eV": -2.58, "lower_mark_eV": -4.2, "upper_mark_eV": -2.1}, "Au 5d": {"electrons_per_atom": 9.8, "centre_eV": -4.68, "lower_mark_eV": -5.8, "upper_mark_eV": -3.2}}, "states_at_the_fermi_level_per_eV_per_atom": 0.3, "mean_states_per_eV_per_atom_in_ranges_from_the_fermi_level": {"−1.5 to 0 eV": 0.28, "−0.3 to 0 eV": 0.29, "0 to 0.3 eV": 0.36, "0 to 1.5 eV": 0.51}, "shares_at_the_fermi_level_percent": {"Ca 3d": 27, "Au 5d": 7, "Cu 3d": 3, "the rest": 64}, "states_at_the_fermi_level_per_eV_per_atom_of_its_element": {"Ca 3d": 0.24, "Cu 3d": 0.06, "Au 5d": 0.04}}, "ground_state": {"method": "r²SCAN", "program": "our DFT code", "energy_above_hull_meV_per_atom": 47, "magnetic_order": "none"}, "notes_on_the_results": {"notes": ["Within 1.5 eV of the Fermi level the density of states, per eV and atom and averaged over about 0.1 eV, is highest (0.63) at +0.65 eV. Within 1.5 eV of the Fermi level it is lowest (0.26) at −0.95 eV.", "The rest of the states lies in shells that aren't named, such as most elements' outer s, or in no orbital, as between the atoms. At the Fermi level it is so large that the named shells are a poor description. Most metals' empty p shells aren't projected on, so their neighbours' counts and shares take in part of that weight."]}, "run_times": {"this_property": ["Our DFT code, r²SCAN single point with density of states, 2 runs (12 atoms, 7×7×7 k-mesh, 12×12×12 k-mesh for the density of states): 36 to 50 s each on 16 vCPUs (AMD EPYC).", "Of these, the runs added for the analysis of the shells (methods run: r²SCAN) used 9.6 vCPU-minutes.", "Of these, the runs added for the analysis of the Fermi level (methods run: r²SCAN) used 13 vCPU-minutes.", "A calculation may also rest on runs that weren't added for it."]}}